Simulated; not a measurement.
{"formula": "LiFeI4", "space_group": "P-42c", "property": "magnetocrystalline anisotropy and orbital moments", "method": {"name": "r²SCAN with spin–orbit coupling, in the projected form, by second variation, without the spins' canting", "program": "dft", "known_error": "On insulators with first-row d³ or high-spin d⁵ ions in our tests, it missed the measured anisotropy by up to 0.35 meV per magnetic atom. On eight of those in the DFT code, second variation missed by up to 0.13 meV, which was half of that crystal's measured value, and gave the wrong sign for one with a tiny anisotropy. r²SCAN has no unique form for spins that can tilt. On 60 random magnets with small cells, in the DFT code but with older PAW data and coarser k-meshes, the spin–orbit part in its multicollinear form, which we trust less, differed from the projected form's by a median of 21%, and had the other sign for 6."}, "notes": ["These values belong to the calculated collinear order, which may well not be the real one, and another order would have others.", "The anisotropy is for 0 K, and includes the dipolar energy. We haven't tested the orbital moments against measurements.", "The remaining notes are on the crystal's structure and ground state.", "In our tests on five chlorides and bromides, the gap in r²SCAN with a U was up to 1.5 eV too narrow.", "With spin–orbit coupling a gap in r²SCAN+U+rVV10 is usually too narrow, so it needn't be nearer the real one than the gap without.", "r²SCAN+U+rVV10 can choose the wrong magnetic order, or give one to a crystal that really has none."], "caution": "Some of these results are doubtful; see the notes after them.", "structure": {"cell": {"a": 6.23, "c": 11.718}, "sites": [["Li", "2e", 0, 0, 0], ["Fe", "2b", 0.5, 0, 0.25], ["I", "8n", 0.2512, 0.2688, 0.6274]], "relaxed_in": "r²SCAN+U+rVV10 (U = 2.5 eV on Fe)", "starting_structure": "a calculated one, made by putting other elements into a structure from the Materials Project or the Crystallography Open Database and relaxing it with the learned potential PET-OMat"}, "values": {"anisotropy_constant_MJ_per_m3": 0.11, "anisotropy_energy_meV_per_magnetic_atom": 0.16, "easy_axis": "c", "direction_is_clear_of_the_known_error": false, "orbital_moments_μB": {"spins along c": {"Fe": 0.124, "I": 0.033}, "spins along a": {"Fe": 0.127, "I": 0.032}}}, "ground_state": {"method": "r²SCAN+U+rVV10", "program": "dft", "energy_above_hull_meV_per_atom": 64, "magnetic_order": "antiferromagnetic"}, "notes_on_the_results": {"notes": ["In the calculated order, spins are parallel out to 6.23 Å, and opposed in all of the Fe–Fe pairs at 7.33 Å and in none at 8.81 Å. The real crystal's pattern can be another.", "Spin–orbit coupling is added to the collinear state by second variation. In r²SCAN the spin moments within atomic spheres are Fe ±3.73, I ±0.13 μB. This calculation leaves out the U, so its moments and gap differ from the ground state's. Without spin–orbit coupling, and on a rough k-mesh, the gap is about 1.4 eV.", "The easy axis comes out as c. Spins at right angles to it, along a, cost 0.160 meV per magnetic atom more, so K = 0.113 MJ/m³, to within about 0.001 from the k-points and their smearing. In our tests on insulators semilocal functionals have missed by as much as this K, so which direction is easiest is in some doubt.", "In meV per magnetic atom, the energy along a less that along c is made of +0.193 from spin–orbit coupling in second variation and −0.033 from the dipolar fields between the atoms (without a sample's shape). Half the change in each element's spin–orbit energy is Li +0.000, Fe −0.041, I +0.138. That splits what two elements cause together equally between them, and would add up to the first part if second order were exact. Here the shares add up to +0.097, which is far from it, so they are at best a rough guide to which element causes the anisotropy.", "Orbital moments are means over a site's atoms, projected on orthogonalised (Löwdin) atomic orbitals, in second variation, and positive where parallel to the atom's spin.", "The dipolar part is summed over the spin density of the run without spin–orbit coupling. It leaves out each atom's field on itself, taking an atom to be all the points that lie nearest to it.", "In its projected form, r²SCAN sees the spin density only along the direction that is being tested, so a tilt of the spins away from that direction has no exchange field. Symmetry lets the spins cant when they lie along some of these directions. The projected form leaves out the energy of that canting, which can exceed the whole anisotropy, and reverse its sign. Second variation in the multicollinear form, which includes canting but can also give an ion a false anisotropy, above all one of spin ½, would make the whole energy along a less that along c +0.129 meV per magnetic atom, in place of +0.160.", "The finest k-mesh has 144 points, with a smearing of 0.05 eV. The directions are compared by their free energies at that smearing. The PAW data and the cutoff, of 561 eV, are the defaults of the DFT code."]}, "run_times": {"this_property": ["r²SCAN single point (12 atoms, 18 k-points, spin-polarised): 20 s on 4 vCPUs (Intel Xeon).", "NumPy and SciPy, dipolar sum over the spin density: 13 s on 4 vCPUs (Intel Xeon).", "r²SCAN single point with force-theorem magnetic anisotropy, continued from the converged state, 3 runs (12 atoms, 18 k-points, spin-polarised): from 69 s to 4.0 min (144-point k-mesh for the non-self-consistent bands) on 4 vCPUs (Intel Xeon), summing to 7.9 min.", "Together these used 34 vCPU-minutes."]}}